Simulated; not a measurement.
{"formula": "Fr2KEuBr6", "space_group": "Fm-3m", "property": "magnetic ordering temperature, exchange couplings and magnons", "method": {"name": "r²SCAN+U (U = 5.4 eV on Eu) linear response, with a classical Monte Carlo", "program": "The DFT code and UppASD 6.0.2", "known_error": "Our tests had too few crystals with such spins to give its error."}, "notes": ["These values belong to the calculated collinear order, which may well not be the real one, and another order would have others.", "The spins are turned slightly, with all the electrons free to relax, and the energy is mapped on E = −Σ J e·e over pairs of unit vectors, so a positive J favours parallel spins.", "The response is on a k-mesh of 64 points, with 112 empty bands and a smearing of 0.05 eV.", "The Curie–Weiss temperature is much rougher than an ordering temperature, and can have the wrong sign where couplings compete.", "With the same couplings, quantum spins S would have mean-field and Curie–Weiss temperatures (S + 1)/S times as large as these classical ones.", "The model leaves out the spins' dipolar energy, which matters where they order at a few kelvin.", "With a U the couplings and magnons may still be too strong. Classical spins order too low, which can hide that in the temperature.", "The values leave out spin–orbit coupling.", "The remaining notes are on the crystal's structure and ground state.", "Nearly all the compounds of Fr from which the hull is built are copies of like elements' compounds, so a missing competing phase is likelier than usual.", "r²SCAN puts Eu's filled 4f levels too high, which narrows the gap of a compound of divalent Eu or closes it, and its volume can be 5% too small. It also binds trivalent Eu too weakly, by about 0.6 eV for each Eu atom beyond its usual error, in our test against measurement.", "Beside the open 4f shell of trivalent Ce, Eu or Yb, the gap in r²SCAN+rVV10 usually opens at the 4f levels, and was 4 to 8 times too narrow in our tests on five oxides.", "r²SCAN+rVV10 can choose the wrong magnetic order, or give one to a crystal that really has none."], "caution": "Some of these results are doubtful; see the notes after them.", "values": {"curie_temperature_K": null}, "structure": {"cell": {"a": 11.761}, "sites": [["Fr", "8c", 0.25, 0.25, 0.25], ["K", "4a", 0, 0, 0], ["Eu", "4b", 0.5, 0.5, 0.5], ["Br", "24e", 0.2602, 0, 0]], "relaxed_in": "r²SCAN+rVV10", "starting_structure": "a guess, made by putting other elements into another crystal's structure, with its cell estimated from like compounds, by learned potentials and a fit to DFT's volumes"}, "ground_state": {"method": "r²SCAN+rVV10", "program": "dft", "energy_above_hull_meV_per_atom": 19, "magnetic_order": "ferromagnetic", "kind_of_order_is_decided_in_this_method": false}, "notes_on_the_results": {"notes": ["None of the figures below is given as a value, since its Eu has the moment of the trivalent ion, whose real orbital moment cancels its spin, so that the real crystal may lack the model's spins on Eu.", "In this calculation it is an insulator. Its spins are Eu 5.99 μB, with what they induce around them.", "The chief couplings in meV, each with the first atom's number of such neighbours: Eu–Eu −0.01 (12 at 8.32 Å).", "All of one atom's couplings add up to: Eu −0.15 meV. The model fades them out between 7 and 14 Å, and each sum is of the faded ones, though the chief couplings are given whole. Pairs that the crystal's symmetry relates have different couplings in this order, which no Heisenberg model on a rigid lattice would give. One cause may be that the order strains the cell, so that the pairs' lengths differ from those listed by up to 0.06 Å. The couplings are therefore averaged, and then add up to: Eu −0.15 meV.", "Cooled in UppASD, the model ends in another collinear order, 0.10 meV per spin below this order. In that state the Eu–Eu pairs at 8.32 Å that are parallel in this order have a mean cosine of −0.33, and the Eu–Eu pairs at 11.76 Å that are parallel in this order have a mean cosine of +0.33. That is for the averaged couplings. With those that were calculated, a small turn lowers this order's energy markedly, so a canted state or another order may lie lower.", "In a classical Monte Carlo (UppASD) the cooled state orders at 0.06 K, against 0.17 K in mean field. That state isn't the collinear order that was calculated. Couplings from small turns may not hold so far from the calculated order, so they suggest only that turning some spins would lower it. The Curie–Weiss temperature is −0.57 K for these classical spins.", "In our tests this response put near neighbours' couplings up to about 4 meV too far in favour of the order that it started from. With couplings as weak as these, that can decide whether the order is stable, and raise its temperature and its magnons' energies and speeds.", "The remaining notes are on the crystal's structure and ground state.", "Its Eu has a moment of about 6 μB, which marks it as trivalent, or nearly so. The real trivalent ion has no moment in its ground state, since its orbital moment, which is left out here, cancels its spin. r²SCAN+rVV10 also puts its one empty majority-spin 4f level at or just above the Fermi level, which closes any real gap or makes it far too narrow.", "The magnetic order is undecided, since the lowest states are too close to rank with confidence. The spins lie 8.3 Å or more apart and hardly couple, so they would be paramagnetic at all but the lowest temperatures.", "A distortion to a lower symmetry strains the crystal by up to 1.4% and shifts atoms by up to 0.02 Å, which is averaged out in the structure that is given."]}, "run_times": {"this_property": ["r²SCAN+U single point (10 atoms, 50 k-points, spin-polarised, light settings): 74 s on 4 vCPUs (Intel Xeon).", "r²SCAN+U single point with exchange couplings (10 atoms, 4×4×4 k-mesh, spin-polarised): 94 s on 16 vCPUs (Intel Xeon).", "UppASD, classical Heisenberg Monte Carlo temperature scan with the model's ground state (1 spin and 9 couplings per cell, supercells of some thousands of spins): 32 s on 16 vCPUs (AMD EPYC).", "Together these used 39 vCPU-minutes."]}}